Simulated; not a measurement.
{"series": "Loss of tBu from Ge(tBu)Z3 as a radical, in the gas", "what_changes": "the ligand Z, which stays", "about": "These values are gathered from the members' own records, and the series may have further members that aren't given here. A pair of members is compared in the methods that have both. The methods disagree on it if two put it in opposite orders, each by more than any stated margin, and it's otherwise too close to tell if one is within that margin. Signs are counted likewise. A percentage is null where the mean size is within the margin. Agreement between methods doesn't show that they're right.", "quantities": [{"quantity": "the reaction's enthalpy at 298 K, in kJ/mol", "methods_and_checks": ["Single points, in Gaussian bases, on PBE0-D3(BJ) structures, with shared vibrational and spin–orbit terms. CCSD(T) is in a triple-zeta basis, with MP2's correction to quadruple zeta. A member may never have been made. The check that follows covers only the members that are marked as within it. On 36 measured main-group bond enthalpies (nearly all to H, halogens or alkyls, and none of them to Ga or In), ωB97M-V is off by a mean of 10 kJ/mol (3.1%), and passes the marks that were set beforehand."], "members": [{"member": "GeH3(tBu) (Z = H)", "note": "It's within the check.", "ωB97M-V": 287.4, "PBE0-D3(BJ)": 273.7, "r²SCAN-D4": 257.8, "ωB97M(2)": 299.5, "CCSD(T)": 298.6}, {"member": "GeMe3(tBu) (Z = Me)", "note": "It's within the check.", "ωB97M-V": 300.3, "PBE0-D3(BJ)": 282.5, "r²SCAN-D4": 266.3, "ωB97M(2)": 311.2, "CCSD(T)": 312.1}, {"member": "Ge(tBu)4 (Z = tBu, tert-butyl)", "note": "It's within the check.", "ωB97M-V": 263.5, "PBE0-D3(BJ)": 240.1, "r²SCAN-D4": 219.7, "ωB97M(2)": 269.8}, {"member": "Ge(tBu)Cl3 (Z = Cl)", "note": "It's within the check.", "ωB97M-V": 303.9, "PBE0-D3(BJ)": 287.7, "r²SCAN-D4": 269.7, "ωB97M(2)": 319.5, "CCSD(T)": 321.2}], "agreement": {"margin": 4.0, "all methods": {"on_each_member's_sign": {"agree": 4, "disagree": 0}, "on_each_pair's_order": {"agree": 5, "disagree": 0, "too_close_to_tell": 1}}, "PBE0-D3(BJ) against ωB97M-V": {"on_each_member's_sign": {"agree": 4, "disagree": 0}, "on_each_pair's_order": {"agree": 5, "disagree": 0, "too_close_to_tell": 1}, "mean_difference": -17.8, "mean_absolute_difference_as_percent_of_the_mean_size": 6.2, "mean_absolute_difference_in_changes_between_members_as_percent_of_their_mean_size": 22.9}, "r²SCAN-D4 against ωB97M-V": {"on_each_member's_sign": {"agree": 4, "disagree": 0}, "on_each_pair's_order": {"agree": 5, "disagree": 0, "too_close_to_tell": 1}, "mean_difference": -35.4, "mean_absolute_difference_as_percent_of_the_mean_size": 12.3, "mean_absolute_difference_in_changes_between_members_as_percent_of_their_mean_size": 31.9}, "ωB97M(2) against ωB97M-V": {"on_each_member's_sign": {"agree": 4, "disagree": 0}, "on_each_pair's_order": {"agree": 5, "disagree": 0, "too_close_to_tell": 1}, "mean_difference": 11.2, "mean_absolute_difference_as_percent_of_the_mean_size": 3.9, "mean_absolute_difference_in_changes_between_members_as_percent_of_their_mean_size": 21.7}, "CCSD(T) against ωB97M-V": {"on_each_member's_sign": {"agree": 3, "disagree": 0}, "on_each_pair's_order": {"agree": 2, "disagree": 0, "too_close_to_tell": 1}, "mean_difference": 13.4, "mean_absolute_difference_as_percent_of_the_mean_size": 4.5, "mean_absolute_difference_in_changes_between_members_as_percent_of_their_mean_size": 37.0}}}, {"quantity": "the length of the bond that breaks, in Å", "methods_and_checks": ["Relaxed in PBE0-D3(BJ), in the DFT code. On 33 measured gas-phase bond lengths, PBE0-D3(BJ) is off by a mean of 0.009 Å (0.5%), and passes the marks that were set beforehand."], "members": [{"member": "GeH3(tBu) (Z = H)", "PBE0-D3(BJ)": 1.972}, {"member": "GeMe3(tBu) (Z = Me)", "PBE0-D3(BJ)": 1.983}, {"member": "Ge(tBu)4 (Z = tBu, tert-butyl)", "PBE0-D3(BJ)": 2.036}, {"member": "Ge(tBu)Cl3 (Z = Cl)", "PBE0-D3(BJ)": 1.963}]}]}